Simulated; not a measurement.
{"fragment": "H", "formula": "H", "covered_by": "CO*, 12 in the cell, or 11.2 a nm²", "face": "RuAl(100)", "about": "Part of a network of reactions for the thermal atomic layer deposition of RuAl on itself. The slab was cut from the crystal at rev-vdW-DF2's lattice (a = 2.993 Å), and is 8.8 Å thick, with its lowest 57% of atoms held and Al outermost. In rev-vdW-DF2 it had the lowest surface energy of 8 endings of 5 low-index faces that aren't polar, each in its smallest cell, at chemical potentials midway between those of the film's equilibria with its two neighbouring solids. In rev-vdW-DF2's tests of this slab with Cl, CO and an adatom, a finer k-mesh than the energies' moved an energy of adsorption by up to 0.02 eV (0.9%), a wider cell (where the site was the same) by 0.02 eV (0.9%), and more held layers by 0.02 eV (1.2%), where the percentages are of those energies' mean size.", "method": "Plane-wave PAW DFT in our DFT code. rev-vdW-DF2 made the structures and vibrations, from starts that learned potentials proposed, and r²SCAN+rVV10, optB88-vdW and RPBE are single points on those structures. optB88-vdW is close kin to rev-vdW-DF2, so their agreement shows little. RPBE has no dispersion, so it binds large fragments too weakly, to the slab and to each other. A star marks what is adsorbed. Energies are electronic, with no zero-point energy unless they say so. PET-MAD ran with D3 dispersion. The slab is Al48Ru36, with its lowest 48 atoms held, in a cell of 1.07 nm² by 25 Å, with a dipole correction. Its k-mesh is 2×2 shifted for structures and 3×3 for energies, which are extrapolated from a Gaussian smearing of 0.2 eV. Each energy had a search for lower electronic states. rev-vdW-DF2's also tested for a magnet, and the other methods have spin only where it found one. In a bond or a structure the slab's atoms are marked (s) and the layer's (l), and z is from the slab's highest atom under the layer alone. Atoms count as bonded within 1.22 times the sum of their covalent radii plus 0.1 Å, and hollows of different stacking aren't told apart. Wavenumbers are with the slab held still, so by the reduced mass the stretch of a bond to one of its atoms is too low, by up to about half where that atom is much the lighter. The layer is held still too, so the stretch of a heavy atom's bond to one of its light atoms can be several times too low. The layer's copies are spectators, and whatever the equation names is added to them. Every structure has that same count, which stay whole on the slab but are arranged anew, and its energy is taken against the layer alone, as its own search arranged it, which needn't be the lowest way. What is added can squeeze the spectators into the rest of a small cell, which can cost more than on a wide face at this coverage. Only a metal atom that is added, bare or in a complex, may bond to spectators, and not if one of its ligands is their like. Any other bond to one counts as another species, and so as another step. Whether such a layer would form, or last at a process's temperature, isn't tested here.", "the_layer_alone_in_rev-vdW-DF2": {"copies_by_their_bonds": {"C to 1 Al": 12}}, "known_errors": ["Against 9 binding energies of H, O and small molecules on Ru, Rh and Ir, derived from measurements, the mean absolute error was 0.33 eV (29% of the mean size) in rev-vdW-DF2, 0.49 (43%) in r²SCAN+rVV10, 0.33 (29%) in optB88-vdW and 0.29 (25%) in RPBE. In rev-vdW-DF2, all of them were too strong. RPBE's error is mostly that of NH₃ and two alkanes, which it binds too weakly or not at all. In rev-vdW-DF2, 7 differences between them of over 0.2 eV (0.61 on average) were 25% off, and 100% had the right sign. So rev-vdW-DF2 missed our pass mark (0.2 eV and 25%, with differences under 50% off and 85% right in sign). Trends between faces are barely tested. No measured case had a halogen, a precursor or a large ligand, or was on Mo or a compound.", "That check is of clean faces. Among spectators only two values were checked, water's binding among O on Ru and CO's barrier to burning among O on Rh (with 0.44 of a layer, against the measured 0.5), and the mean absolute error was 0.18 eV (20% of the mean size) in rev-vdW-DF2, 0.33 (37%) in r²SCAN+rVV10, 0.18 (21%) in optB88-vdW and 0.27 (30%) in RPBE. These are too few for a pass.", "A lower arrangement may exist. A fragment that is no step's reactant has seldom had such a start.", "Of 161 random states and tops on covered faces, a search twice as long from another seed found one lower by over 0.1 eV for 29 (18%), by 1.12 eV at most, and only a higher one for 25. It found one for 1 of the 2 that had none.", "In 14 random cases with no spin in the narrower cells, VASP's r²SCAN+rVV10 gave the saddles' heights over their two ends within 0.008 eV of this program's on average (1.0% of their mean size), and 0.04 eV at worst."], "search": "The learned potential PET-MAD relaxed 68 starts, and then 32 changes to the lowest. One more had DFT's state on the clean face, held while the spectators settled. Some were set aside, as two spectators came within bonding distance (15 starts); it bonded to a spectator (9 starts). Another learned potential relaxed the lowest again. DFT relaxed 5 of the proposed structures.", "reaction": "0.5 H2(g) → H*", "its_energy_eV": {"covered": {"rev-vdW-DF2": -0.19, "r²SCAN+rVV10": -0.31, "optB88-vdW": -0.13, "RPBE": 0.0, "range": "0.31 eV, 197% of their mean size (0.18 eV without RPBE)", "signs": "too near zero to tell"}, "clean": {"rev-vdW-DF2": -0.19, "r²SCAN+rVV10": -0.1, "optB88-vdW": -0.25, "RPBE": -0.16}}, "rise_from_the_clean_face_eV": {"rev-vdW-DF2": 0.0, "r²SCAN+rVV10": -0.21, "optB88-vdW": 0.12, "RPBE": 0.16, "range": "0.37 eV, 302% of their mean size (0.33 eV without RPBE)", "signs": "differ"}, "in_rev-vdW-DF2": {"bonded": "H to 1 Ru", "bonded_on_the_clean_face": "H to 1 Al", "bonds_to_the_slab_Å": {"H1–Ru(s)": [1.68]}, "bader_charge_e": -0.37, "work_function_eV": {"the_layer_alone": 5.19, "with_it": 5.17}, "wavenumbers_cm-1": "531 536 1669", "to_the_nearest_spectators_Å": ["H1–C(l) 2.64", "H1–C(l) 2.64", "H1–C(l) 2.66"], "structure_Å": "H1 0.00 0.00 0.42; Ru(s) 0.00 0.00 -1.26; C(l) -0.40 2.07 2.01; C(l) -2.07 -0.42 2.01; C(l) 2.09 0.41 2.01"}, "notes_on_the_results": {"doubts": ["In rev-vdW-DF2 1 of 5 starts of H* didn't stay as they were. The lowest of those bonded to a spectator, or changed or pushed off one, 0.68 eV above the given state."]}, "run_times": ["a search for a fragment's layers with the learned potential PET-MAD (132 atoms): 3,800 s on 16 vCPUs (AMD EPYC).", "anneals by molecular dynamics, and relaxations with a learned potential, and not DFT (108 atoms): 190 s on one shared H100.", "relaxations with a learned potential, and not DFT, 2 runs (108 to 109 atoms): 1 to 2 s each on one shared H100.", "rev-vdW-DF2 relaxation of a slab in our DFT code, 9 runs (108 to 109 atoms): 61 to 286 s each on 16 vCPUs (AMD EPYC, Intel Xeon).", "rev-vdW-DF2 single point on a slab in our DFT code, with a search for lower electronic states, 3 runs (108 to 109 atoms): 19 to 335 s each on 16 vCPUs (AMD EPYC).", "a search for a fragment's poses with the learned potential PET-MAD (85 atoms): 38 s on 16 vCPUs (AMD EPYC).", "a search for a fragment's poses among spectators with the learned potential PET-MAD (109 atoms): 218 s on 16 vCPUs (AMD EPYC).", "a search for spectators' places around a held fragment with the learned potential PET-MAD (109 atoms): 215 s on 16 vCPUs (Intel Xeon).", "r²SCAN+rVV10 single point on a slab in our DFT code, with a search for lower electronic states, 2 runs (108 to 109 atoms): 105 to 109 s each on 16 vCPUs (AMD EPYC).", "optB88-vdW single point on a slab in our DFT code, with a search for lower electronic states, 2 runs (108 to 109 atoms): 50 to 101 s each on 16 vCPUs (AMD EPYC, Intel Xeon).", "RPBE single point on a slab in our DFT code, with a search for lower electronic states, 2 runs (108 to 109 atoms): 33 to 37 s each on 16 vCPUs (AMD EPYC).", "rev-vdW-DF2 force constants of an adsorbate by finite differences in our DFT code (109 atoms): 82 s on 16 vCPUs (AMD EPYC)."]}